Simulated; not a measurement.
{"material": "amorphous Si₆₃La₃₇ oxynitride with 30% N", "nominal_atomic_percent": {"La": 14.35, "N": 18.36, "O": 42.85, "Si": 24.44}, "how_its_cells_were_made": "The learned potential PET-MAD-S 1.6 cooled 6 melts of about 98 atoms (starting temperature 3900 to 4100 K) at 86 to 91 K/ps, with its pressure corrected to DFT's, to 45% of their starting temperature, and then to 300 K in a few ps. VASP, in r²SCAN+rVV10 without spin, then relaxed each glass's atoms and volume at 0 K. Springs kept the hot anions from pairing. So fast a quench leaves more disorder than a real glass has, and the composition may really crystallise or unmix.", "cell": "Number 5 of 6. One cell's values scatter about the glass's.", "atoms_in_the_cell": {"La": 14, "N": 18, "O": 42, "Si": 24}, "structure": {"method": "A learned potential's quench, last relaxed in r²SCAN+rVV10 by our DFT code.", "cubic_cell_side_angstrom": 11.069, "positions_angstrom": {"La": [[10.53, 10.07, 5.83], [2.06, 8.3, 4.02], [0.75, 8.6, 9.23], [5.86, 2.62, 4.12], [4.37, 7.5, 1.65], [2.63, 4.36, 3.4], [7.02, 3.84, 7.79], [8.68, 0.59, 9.96], [3.7, 10.78, 9.67], [6.59, 0.06, 6.98], [5.25, 3.47, 0.18], [0.09, 3.36, 7.24], [8.85, 4.95, 3.99], [7.76, 6.47, 0.03]], "N": [[8.91, 7.94, 1.75], [9.91, 7.2, 8.39], [9.42, 2.21, 2.3], [4.12, 6.95, 8.15], [8.11, 3.01, 5.39], [0.86, 2.29, 3.87], [9.04, 0.38, 4.43], [5.77, 7.31, 5.93], [8.16, 7.12, 4.41], [1.11, 3.36, 9.51], [0.79, 3.61, 1.42], [4.75, 9.83, 2.7], [5.48, 8.07, 10.52], [5.44, 9.31, 7.99], [1.81, 10.88, 5.18], [9.73, 10.02, 8.4], [10.45, 5.44, 6.14], [3.5, 8.81, 5.97]], "O": [[7.94, 6.06, 6.88], [6.15, 4.87, 4.7], [3.1, 1.0, 2.99], [6.61, 10.61, 9.81], [10.18, 1.41, 6.55], [7.65, 1.66, 8.26], [0.63, 7.99, 6.06], [1.89, 10.07, 7.83], [0.01, 5.48, 0.01], [9.36, 4.44, 8.29], [3.24, 2.23, 5.07], [4.13, 6.47, 3.8], [8.11, 8.67, 6.7], [10.64, 5.61, 2.81], [3.99, 5.22, 6.08], [4.62, 3.63, 2.43], [9.78, 3.09, 10.83], [5.26, 2.46, 6.69], [0.56, 0.87, 1.49], [6.98, 0.72, 2.67], [3.55, 4.45, 8.61], [7.42, 2.21, 0.36], [11.07, 9.33, 0.75], [7.22, 9.32, 3.51], [8.12, 4.5, 1.52], [4.18, 0.53, 0.66], [9.18, 10.62, 1.78], [4.16, 5.89, 10.89], [2.87, 8.18, 10.22], [3.88, 0.35, 6.97], [2.33, 9.93, 1.72], [3.76, 2.2, 9.76], [1.48, 10.77, 10.37], [1.71, 5.79, 7.33], [2.49, 2.49, 7.48], [1.97, 6.16, 1.89], [1.65, 6.07, 4.73], [7.73, 8.28, 9.3], [10.89, 9.2, 3.39], [6.69, 4.7, 9.91], [6.55, 7.01, 2.13], [5.81, 0.21, 4.81]], "Si": [[9.99, 9.17, 2.03], [7.47, 7.34, 5.89], [7.72, 7.85, 2.95], [9.11, 1.73, 5.38], [1.09, 10.57, 0.83], [6.28, 9.06, 9.45], [6.12, 10.48, 3.41], [5.07, 6.01, 5.04], [0.15, 2.24, 2.33], [8.93, 8.57, 8.21], [8.65, 0.69, 2.81], [4.68, 8.16, 6.99], [9.49, 5.86, 7.49], [3.69, 10.91, 2.01], [0.77, 6.37, 6.04], [0.21, 3.82, 10.83], [2.1, 1.2, 4.27], [4.15, 7.18, 9.88], [8.63, 3.07, 0.99], [3.75, 1.94, 6.59], [2.75, 10.22, 6.46], [3.33, 5.62, 7.52], [0.55, 5.42, 1.59], [2.68, 3.13, 9.03]]}}, "density": {"method": "The volume that VASP's r²SCAN+rVV10 gave after the learned potential's quench.", "known_error": "It was 4% from the measured density (root mean square) in 45 oxide glasses and dense films.", "g_per_cm3": 4.34}, "thermal_conductivity": {"method": "Calculated by the harmonic theory of Allen and Feldman, in r²SCAN+rVV10 without spin, by our plane-wave PAW DFT code. That relaxed the cell's atoms again at its volume, to 0.003 eV/Å, and found its force constants by perturbation theory, at 500 eV and Γ. They were interpolated to 4×4×4 wavevectors, with the long-ranged forces of the Born charges. A mode's diffusivity sums its couplings to the others by the heat flux, and we gave that sum's delta function a Gaussian's standard deviation of 1.3 meV, which is four spacings of the lower half of the modes. The modes have Bose–Einstein statistics, and the structure is frozen at every temperature. Anharmonicity, the long free paths of sound waves, any electrons' heat and a film's interfaces are left out.", "known_error": "It usually reads low, and it failed its check on films. For about 55 bulk oxide glasses at room temperature, it gave a median 0.8 of the measured value, and 0.65 to 1.1 for eight in ten. About a quarter of those were measured as diffusivities, which we multiplied by our own heat capacities. For 19 oxide and nitride films the median was 0.8 too, but that range was 0.5 to 1.6, and it predicted the changes between one laboratory's films no better than assuming none. In–Zn and In–Ga–Zn oxides read 0.45 to 0.75, and no oxide of Hf or Zr could be checked. Other temperatures are nearly unchecked, and the cold values can be much lower still, as Si₃N₄'s was at 100 K.", "at_300_k_w_per_m_k": 0.685, "along_x_y_and_z_at_300_k_w_per_m_k": [0.75, 0.65, 0.654], "by_temperature_w_per_m_k": {"100 K": 0.35, "150 K": 0.479, "200 K": 0.57, "250 K": 0.636, "300 K": 0.685, "400 K": 0.749, "500 K": 0.789, "600 K": 0.814}}, "dielectric_response": {"method": "Perturbation theory in r²SCAN+rVV10 by our DFT code, on a shifted 2×2×2 mesh, with the ions' part from the harmonic modes at Γ. One soft mode can dominate that part in a cell.", "known_error": "These weren't themselves checked against measurements. In 356 oxide cells both constants were a median 2% above those of a method in VASP, whose static constant erred by about 25% against measured oxides. That one was 1.6 to 1.8 times too high for five of nine films with much La or Zr, and only 0.4 to 0.6 of the four highest measured constants, those of Nb₂O₅, SrTa₂O₆, LaLuO₃ and a bismuth borate.", "electronic_dielectric_constant": 3.62, "static_dielectric_constant": 15.6, "mean_born_charges_e": {"La": 4.07, "N": -2.42, "O": -2.12, "Si": 3.16}}, "run_times": ["r²SCAN+rVV10 relaxation, perturbation theory with a field and Allen–Feldman sums in our DFT code (98 atoms): 478 s on 16 vCPUs (AMD EPYC)."]}